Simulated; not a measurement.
{"formula": "BaRhSn2Ge", "space_group": "I4mm", "property": "Mössbauer parameters", "of": {"nucleus": "119Sn"}, "method": {"name": "r²SCAN", "program": "dft", "known_error": "In our tests its isomer shifts missed 27 measured ones by 0.12 mm/s on average, and its splittings were typically a quarter off, and too large for tin(II)."}, "notes": ["The parameters are for atoms at rest. Velocities are for the γ ray of 23.87 keV. The splitting has the sign of eQVzz, for the excited level's tabulated quadrupole moment Q of −132 mb (Stone, IAEA, INDC(NDS)-0833, 2021).", "The isomer shift is against CaSnO₃ or SnO₂, from the density at the nucleus by a straight line that is fitted to the measured shifts of 27 sites. How well it ranks similar crystals hasn't been tested.", "Spin–orbit coupling is left out, which can move the gradients at and beside Sn. In our tests it moved some heavy elements' by next to nothing, and Bi's in Bi₂Se₃ by over half."], "values": {"sites": {"Sn": {"isomer_shift_mm_per_s": 2.13, "quadrupole_splitting_mm_per_s": -2.03, "Vzz_1e21_V_per_m2": 24.4, "asymmetry": 0.06, "Vzz_axis": "at right angles to c"}}}, "structure": {"cell": {"a": 4.757, "c": 10.943}, "sites": [["Ba", "2a", 0, 0, 0], ["Rh", "2a", 0, 0, 0.3519], ["Sn", "4b", 0, 0.5, 0.2444], ["Ge", "2a", 0, 0, 0.5725]], "relaxed_in": "r²SCAN", "starting_structure": "a calculated one from the Open Quantum Materials Database"}, "ground_state": {"method": "r²SCAN", "program": "dft", "energy_above_hull_meV_per_atom": 10, "magnetic_order": "none"}, "notes_on_the_results": {"notes": ["By Löwdin's projections, Sn's valence shell holds 1.41 s and 2.50 p electrons, of which the p orbital along the axis of Vzz holds 0.68 electrons, and the two across it 0.91 each on average. These counts move charge from anions to cations, so they compare only between sites with like neighbours, and to about 0.03 electron. In our tests such counts followed large changes of a gradient, but not always those of about 10%. In a few test crystals an s electron was worth about +3.6 mm/s of shift, and a p electron −0.4."]}, "run_times": {"this_property": ["r²SCAN single point with electric field gradients, 2 runs (5 atoms): 27 s (1,600 k-points) and 47 s (3,200 k-points) on 4 vCPUs (AMD EPYC).", "r²SCAN single point (5 atoms, 864 k-points): 21 s on 4 vCPUs (AMD EPYC).", "Together these used 6.3 vCPU-minutes."]}}